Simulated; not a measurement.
{"formula": "YVO4", "space_group": "I4_1/amd", "property": "the phonon spectrum, its stability, and the vibrational entropy and zero-point energy", "method": {"name": "harmonic phonons, starting from the crystal as relaxed in r²SCAN", "program": "dft", "settings": {"functional": "r2SCAN"}, "run_in": "r²SCAN", "as_run": ["Harmonic phonons with r²SCAN, by frozen waves at 4 distinct wavevectors, interpolated by phonopy from a superlattice that is at least 11 Å across. The LO–TO splitting is from Born charges and ε∞ found by perturbation theory with r²SCAN."], "by_quantity": ["standard entropy: r²SCAN, harmonic, at 298 K", "heat capacity: r²SCAN, harmonic, at constant volume, at 298 K", "highest phonon at Γ without LO–TO splitting: r²SCAN, harmonic"], "in_general": "Force constants come from frozen waves, after relaxing the crystal again if the functional is another, and the LO–TO splitting from Born charges. Anharmonicity is left out, so a structure that heat keeps stable can have imaginary modes. Soft modes depend strongly on the cell, and therefore on the functional. Nine in ten simple crystals' entropies lie within 6% of measured ones (76 tests; CRC Handbook; Robie and Hemingway, 1995). The DFT code gives the forces and Born charges. Our own scripts find the force constants and frequencies at the calculated wavevectors. phonopy interpolates between them, and the scripts sum over its modes."}, "notes": ["Harmonic phonons with r²SCAN, by frozen waves at 4 distinct wavevectors, interpolated by phonopy from a superlattice that is at least 11 Å across. The LO–TO splitting is from Born charges and ε∞ found by perturbation theory with r²SCAN.", "Dispersion: every mode's frequency in cm⁻¹ along three lines from Γ, in the reciprocal axes of the conventional cell, up to the wave that doubles the primitive cell. A point with * is interpolated. At ζ = 0 the modes have the field of a long wave along that line."], "values": {"has_no_imaginary_phonon_by_r²SCAN": true, "lowest_optical_phonon_at_Γ_(negative_if_imaginary)_by_r²SCAN_in_cm⁻¹": 92, "highest_phonon_at_Γ_without_the_LO_shift_by_r²SCAN_in_cm⁻¹": 914, "lowest_phonon_among_the_waves_that_double_the_cell_(negative_if_imaginary)_by_r²SCAN_in_cm⁻¹": 62, "most_imaginary_phonon_(negative_or_0_if_there_is_none)_by_r²SCAN_in_cm⁻¹": 0, "top_of_the_phonon_spectrum_by_r²SCAN_in_cm⁻¹": 970, "mean_phonon_frequency_by_r²SCAN_in_cm⁻¹": 391, "ratio_of_the_lowest_phonon_gap's_upper_edge_to_its_lower_(1_if_there_is_no_gap)_by_r²SCAN": 1.52, "zero-point_energy_by_r²SCAN_in_meV_per_atom": 72.6, "vibrational_entropy_at_298_K_by_r²SCAN_in_J/(K·mol_of_atoms)": 19.2, "harmonic_heat_capacity_at_298_K_by_r²SCAN_in_J/(K·mol_of_atoms)": 18.4}, "structure": {"origin_choice": 2, "cell": {"a": 7.129, "c": 6.284}, "sites": [["Y", "4a", 0, 0.75, 0.125], ["V", "4b", 0, 0.25, 0.375], ["O", "16h", 0, 0.066, 0.2014]], "relaxed_in": "r²SCAN", "starting_structure": "a measured one from the Crystallography Open Database"}, "notes_on_the_results": {"notes": ["Stability: no mode is imaginary at the wavevectors that were calculated, and the interpolation finds none between them, though it can miss a weak instability to a uniform strain.", "At Γ the optical modes are at 92, 138 (×2), 159, 164 (×2), 180, 197 (×2), 232, 257 (×2), 262 (×2), 265, 266, 312 (×2), 349, 382, 390 (×2), 453, 455, 489, 794 (×2), 822, 830, 849 (×2), 898 and 914 cm⁻¹. That is without the field of a longitudinal wave, with which the highest is 968 cm⁻¹. The whole spectrum's top is 970 cm⁻¹.", "On the zone's boundary, where a wave doubles the cell, the lowest mode at each point is 62 cm⁻¹ at q = (0, 0, 1), 89 cm⁻¹ at q = (1/2, 0, 1/2) and 97 cm⁻¹ at q = (1/2, 1/2, 0). The softest has 48% of its kinetic energy on Y, 27% on O and 26% on V, and moves the atoms mostly perpendicular to c. Here q is in the reciprocal axes of the conventional cell.", "Branches, with each element's share of their kinetic energy: 28 from 0 to 519 cm⁻¹ (64% O, 21% Y, 15% V); 8 from 786 to 970 cm⁻¹ (76% O, 23% V). The gap between them is 267 cm⁻¹ wide, and the frequency of its upper edge is 1.52 times that of its lower edge.", "The mean frequency is 391 cm⁻¹. By element it is 182 for Y, 432 for V and 432 for O. At 298 K the root-mean-square displacement along one axis, averaged over all directions, is 0.069 Å for Y, 0.067 Å for V and 0.096 Å for O.", "The zero-point energy is 72.6 meV per atom, and the vibrational free energy, with it, is 46 meV per atom at 298 K, −38 at 600 K and −205 at 1000 K. At 298 K the entropy is 19.2 and the heat capacity at constant volume 18.4 J/(K·mol of atoms), which is 74% of 3R. These leave out anharmonicity and thermal expansion.", "Along (ζ, 0, 0), ζ = 0: 0 (×3), 92, 138 (×2), 159, 164 (×2), 180, 197, 223, 232, 257 (×2), 262, 265, 266, 309, 312 (×2), 349, 382, 390 (×2), 453, 455, 489, 794, 822, 830, 849 (×2), 898, 914, 941; ζ = 1/2*: 54, 74, 123, 131, 148, 151, 167, 172, 176, 176, 191, 224, 228, 244, 257, 260 (×2), 271, 281, 305, 325, 339, 346, 385, 405, 440, 462, 494, 792, 816, 834, 857, 877, 897, 906, 932; ζ = 1: 62 (×2), 125 (×2), 151 (×2), 175 (×2), 183 (×2), 191 (×2), 248 (×2), 267 (×2), 271 (×2), 291 (×2), 297 (×2), 375 (×2), 412 (×2), 488 (×2), 786 (×2), 862 (×2), 896 (×2), 907 (×2).", "Along (ζ, ζ, 0), ζ = 0: as above; ζ = 1/4*: 51, 78, 101, 113, 141, 143, 162, 168, 173, 177, 203, 223, 234, 239, 253, 253, 273, 277, 292, 316, 317, 336, 372, 373, 399, 451, 457, 487, 799, 821, 830, 849, 867, 901, 907, 937; ζ = 1/2: 97 (×2), 139 (×2), 166 (×2), 170 (×2), 173 (×2), 205 (×2), 230 (×2), 254 (×2), 263 (×2), 306 (×2), 340 (×2), 340 (×2), 431 (×2), 473 (×2), 813 (×2), 839 (×2), 894 (×2), 918 (×2).", "Along (0, 0, ζ), ζ = 0: 0 (×3), 92, 138 (×2), 159, 164 (×2), 180, 197 (×2), 257 (×2), 262 (×2), 265, 266, 312 (×2), 349, 357, 382, 390 (×2), 455, 456, 489, 794 (×2), 830, 849 (×2), 898, 914, 968; ζ = 1/2*: 74 (×2), 102 (×2), 113, 139 (×2), 180, 198, 201, 225 (×2), 227, 265 (×2), 277, 283, 292 (×2), 320 (×2), 325, 348 (×2), 388, 421, 460, 519, 802 (×2), 812, 841 (×2), 902, 905, 967; ζ = 1: 62 (×2), 125 (×2), 151 (×2), 175 (×2), 183 (×2), 191 (×2), 248 (×2), 267 (×2), 271 (×2), 291 (×2), 297 (×2), 375 (×2), 412 (×2), 488 (×2), 786 (×2), 862 (×2), 896 (×2), 907 (×2)."]}, "run_times": {"this_calculation": ["r²SCAN single point, 9 runs (12 atoms, 128 k-points): 11 to 48 s each on 4 vCPUs, summing to 4.7 min.", "r²SCAN single point, 19 runs (24 atoms, 64 k-points): 13 to 28 s each on 16 vCPUs, summing to 6.2 min.", "r²SCAN DFPT permittivity and Born charges with their ground state (12 atoms, 4×4×4 k-mesh): 61 s on 4 vCPUs (AMD EPYC).", "phonopy, phonon spectrum and thermal properties from given force constants (12 atoms): 11 s on 4 vCPUs (Intel Xeon).", "phonopy, phonon dispersion from given force constants (12 atoms): 2 s on 4 vCPUs (Intel Xeon).", "Together these used 2.1 vCPU-hours."]}}